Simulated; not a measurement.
{"formula": "C15H18N2O4", "space_group": "P-1", "property": "Bader charges", "method": {"name": "r²SCAN+rVV10, with Bader's analysis of the density", "program": "our DFT code", "known_error": "In our tests on over 100 crystals, our DFT code's and VASP's mean charges of an element differed by 0.01 e in the median, and by about 0.3 e at most, in perchlorates, where our DFT code's match a calculation with all the electrons."}, "notes": ["Sites are numbered by element in the order of the structure's list, and are given only where an element's atoms differ by 0.05 e or more.", "A Bader charge is not an oxidation state: in a salt it's usually smaller, and in an alloy it also counts how the atoms share the space.", "Our own script averages the atoms' charges, and gives any maximum of the density on a bond between two like atoms of a non-metal or metalloid to those atoms."], "caution": "The crystal's structure or ground state is in some doubt; see the notes after the results.", "values": {"mean_charges_e": {"C": 0.35, "H": 0.06, "O": -1.07, "N": -0.97}, "charges_of_unlike_sites_e": {"C1": 0.66, "C2": 0.99, "C3": 0.56, "C4": 0.03, "C5": -0.01, "C6": 0.02, "C7": 0.54, "C8": -0.03, "C9": 0.0, "C10": 0.57, "C11": 0.41, "C12": -0.01, "C13": 0.47, "C14": 0.44, "C15": 0.55, "H1": 0.06, "H2": 0.02, "H3": 0.05, "H4": 0.03, "H5": 0.08, "H6": 0.04, "H7": 0.07, "H8": 0.02, "H9": 0.09, "H10": 0.05, "H11": 0.04, "H12": 0.05, "H13": 0.05, "H14": 0.09, "H15": 0.1, "H16": 0.05, "H17": 0.05, "H18": 0.08, "O1": -0.8, "O2": -1.16, "O3": -1.15, "O4": -1.15, "N1": -1.33, "N2": -0.61}, "mean_basin_volumes_Å3": {"C": 9.1, "H": 6.4, "O": 13.4, "N": 15.3}}, "structure": {"cell": {"a": 6.583, "b": 10.736, "c": 10.844, "alpha": 65.45, "beta": 84.1, "gamma": 80.9}, "sites": [["C", "2i", 0.0205, 0.0557, 0.1457], ["C", "2i", 0.025, 0.9113, 0.3722], ["C", "2i", 0.0341, 0.2151, 0.9041], ["C", "2i", 0.0484, 0.1524, 0.4963], ["C", "2i", 0.0603, 0.6791, 0.2088], ["C", "2i", 0.0759, 0.8353, 0.9698], ["C", "2i", 0.1227, 0.7546, 0.5712], ["C", "2i", 0.1334, 0.6588, 0.7166], ["C", "2i", 0.2567, 0.1246, 0.4391], ["C", "2i", 0.2609, 0.6204, 0.1957], ["C", "2i", 0.2708, 0.4701, 0.4308], ["C", "2i", 0.2799, 0.7748, 0.9594], ["C", "2i", 0.3205, 0.3549, 0.0573], ["C", "2i", 0.3491, 0.2071, 0.7763], ["C", "2i", 0.3717, 0.6679, 0.0688], ["H", "2i", 0.0218, 0.3575, 0.6939], ["H", "2i", 0.0166, 0.5885, 0.7452], ["H", "2i", 0.1039, 0.7171, 0.7799], ["H", "2i", 0.1289, 0.4273, 0.4344], ["H", "2i", 0.1758, 0.0109, 0.1287], ["H", "2i", 0.1728, 0.4201, 0.0373], ["H", "2i", 0.24, 0.5546, 0.4642], ["H", "2i", 0.2484, 0.133, 0.3358], ["H", "2i", 0.2841, 0.5974, 0.7384], ["H", "2i", 0.2861, 0.1853, 0.699], ["H", "2i", 0.296, 0.2468, 0.092], ["H", "2i", 0.3612, 0.1958, 0.436], ["H", "2i", 0.3259, 0.0203, 0.5009], ["H", "2i", 0.3603, 0.8157, 0.8615], ["H", "2i", 0.3841, 0.3893, 0.4936], ["H", "2i", 0.3568, 0.3176, 0.7415], ["H", "2i", 0.3978, 0.3687, 0.1346], ["H", "2i", 0.5023, 0.1508, 0.7988], ["O", "2i", 0.2254, 0.8601, 0.361], ["O", "2i", 0.2305, 0.1573, 0.9008], ["O", "2i", 0.3644, 0.5169, 0.2971], ["O", "2i", 0.4352, 0.3987, 0.9317], ["N", "2i", 0.0726, 0.9875, 0.7351], ["N", "2i", 0.2862, 0.7606, 0.4887]], "relaxed_in": "r²SCAN+rVV10", "starting_structure": "a measured one from the Crystallography Open Database"}, "ground_state": {"method": "r²SCAN+rVV10", "program": "our DFT code", "energy_above_hull_meV_per_atom": 263, "magnetic_order": "none"}, "notes_on_the_results": {"notes": ["The basins leave out 3% of the cell, where the density is under 0.001 electrons per bohr³.", "The remaining notes are on the crystal's structure and ground state.", "In our tests on crystals of molecules, so narrow a gap in r²SCAN+rVV10 was typically 25 to 40% narrower than HSE06's, which may itself be too narrow."]}, "run_times": {"this_property": ["Our DFT code, r²SCAN+rVV10 single point with Bader charges (78 atoms, 60 k-points): 78 s on 16 vCPUs (Intel Xeon)."]}}